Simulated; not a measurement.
{"step": "Al(CH3)2* + RuF5* → Al(CH3)2F* + RuF4*", "face": "Ru(0001)", "about": "Part of a network of reactions for the thermal atomic layer deposition of Ru on itself. The slab was cut from the crystal at rev-vdW-DF2's lattice (a = 2.711, c = 4.276 Å), and is 6.4 Å thick, with its lowest 50% of atoms held. In rev-vdW-DF2's tests of this slab with Cl, CO and an adatom, a finer k-mesh than the energies' moved an energy of adsorption by up to 0.01 eV (0.5%), a wider cell (where the site was the same) by 0.01 eV (0.6%), and more held layers by 0.07 eV (3.3%), where the percentages are of those energies' mean size.", "method": "Plane-wave PAW DFT in our DFT code. rev-vdW-DF2 made the structures and vibrations, from starts that learned potentials proposed, and r²SCAN+rVV10, optB88-vdW and RPBE are single points on those structures. optB88-vdW is close kin to rev-vdW-DF2, so their agreement shows little, and RPBE has no dispersion, so it binds large fragments too weakly. A star marks what is adsorbed. Each fragment is alone in its cell on a clean face, where a film that grows is crowded and rough. Energies are electronic, with no zero-point energy unless they say so. The slab is Ru64, with its lowest 32 atoms held, in a cell of 1.02 nm² by 25 Å, with a dipole correction. Its k-mesh is 2×2 shifted for structures and 3×3 shifted for energies, which are extrapolated from a Gaussian smearing of 0.2 eV. Each energy had a search for lower electronic states. rev-vdW-DF2's also tested for a magnet, and the other methods have spin only where it found one. Wavenumbers are with the slab held still, so by the reduced mass the stretch of a bond to one of its atoms is too low, by up to about half where that atom is much the lighter. Reactants and products are each at their lowest found, and apart, from runs that aren't among those timed here. For a metal complex that any cycle doses, a whole silane, H2, O2, O3 and N2O, that is only among the forms in which it lands from the gas. Atoms count as bonded within 1.22 times the sum of their covalent radii plus 0.1 Å, and hollows of different stacking aren't told apart.", "search": "The learned potential PET-MAD began 18 scans and 40 guesses with the bonds half made, and refined the lowest, which it also tried at 24 other places. Another learned potential climbed from 32 copies of the lowest tops. DFT tried 3 of the lowest paths, and a lower one may exist. Moves between sites and conformers are taken to be faster than the step. One calculator jumped between all these structures, which is the likely cause of any warning on its trajectory's energy.", "known_errors": ["Against 15 barriers of small molecules on Ru, Rh, Ir and NiAl, derived from measurements (three are those of functionals that match molecular beams, one of them RPBE), the mean absolute error was 0.41 eV (46% of the mean size) in rev-vdW-DF2, 0.50 (55%) in r²SCAN+rVV10, 0.35 (39%) in optB88-vdW and 0.16 (18%) in RPBE. On average rev-vdW-DF2 put the 7 from the gas 0.56 eV (77%) too low, the 5 splittings on the surface 0.29 eV (31%) too low and the 3 recombinations 0.28 eV (22%) too high. In rev-vdW-DF2, 29 differences between them of over 0.2 eV (0.87 on average) were 58% off, and 86% had the right sign. So rev-vdW-DF2 missed our pass mark (0.2 eV and 25%, with differences under 50% off and 85% right in sign). RPBE met it. Trends between faces are barely tested. No measured case had a halogen, a precursor or a large ligand, or was on Mo or a silicide.", "In all 26 whole reactions that were checked against tabulated enthalpies (of metal halides, carbonyls and RuO₄), all four methods put the way from the gaseous precursor to the film too far uphill, by a mean 1.6 to 1.9 eV a molecule (47% to 57% of the mean size). Their spread doesn't show this error, and how it's shared among the steps is unknown.", "A random 162 steps were searched again on PET-MAD alone, about three times as hard and from another seed. In rev-vdW-DF2 its top was over 0.1 eV lower (about 14% of a typical barrier) in 24, and that much higher in 11. Only 10 of the lower ones were converged saddles that lead to the products, and those were at most 0.5 eV lower.", "As a test of the program alone, VASP made r²SCAN+rVV10 single points on the same structures for 1099 steps of smaller fragments without spin. Its barriers differed from our DFT code's by a mean 0.004 eV (0.6% of their mean size), and by at most 0.03."], "outcome": "On the lowest proposed path DFT couldn't converge this step's saddle, so the barrier is only an estimate, which may be too high or too low. The top is no stationary point: DFT relaxed it with its reacting coordinates held where PET-MAD's path was highest, and with springs on any other bond within the adsorbate that was about to part. ", "in_rev-vdW-DF2": {"apart": {"Al(CH3)2*": "Al to 3 Ru; C to 1 Ru", "RuF5*": "Ru to 3 Ru; F to 1 Ru (×4)", "RuF4*": "Ru to 1 Ru; F to 1 Ru (×4)"}, "at_the_top": {"bonds_to_the_slab_Å": {"Al1–Ru(s)": [2.47, 2.58, 2.76], "C6–Ru(s)": [2.19], "H7–Ru(s)": [1.97], "Ru10–Ru(s)": [2.54, 2.56, 2.87], "F11–Ru(s)": [2.16], "F12–Ru(s)": [2.13], "F13–Ru(s)": [2.14], "F15–Ru(s)": [2.14]}, "own_bonds_Å": {"Al1–C2": 1.94, "Al1–C6": 2.42, "C6–H7": 1.16, "Ru10–F11": 2.04, "Ru10–F12": 2.06, "Ru10–F13": 2.01, "Ru10–F14": 1.9, "Ru10–F15": 2.02}, "bader_charge_e": -0.73, "bader_charges_e": {"Al1": 1.86, "C2": -0.74, "C6": -0.41, "Ru10": 1.41, "F11": -0.65, "F12": -0.62, "F13": -0.6, "F14": -0.55, "F15": -0.6}, "work_function_eV": {"clean": 5.3, "with_it": 5.75}, "d_band_centre_of_the_bonded_atoms_when_clean_eV": -1.46, "largest_move_of_a_slab_atom_Å": 0.13, "wavenumbers_cm-1": "88i 56 65 68 74 87 88 105 135 139 152 161 170 185 199 214 243 274 285 297 309 344 384 407 432 451 480 586 642 653 660 679 778 1171 1257 1313 1386 1394 1425 2324 2871 2938 2947 3022 3026"}}, "notes": ["Al(CH3)2F* has no energy, as it relaxed to AlF* + 2 CH3*.", "In rev-vdW-DF2, r²SCAN+rVV10, optB88-vdW, RPBE the top lies below the reactants or the products, so the barrier is only the rise to the higher of those."], "run_times": ["a search for a fragment's poses with the learned potential PET-MAD (73 atoms): 759 s on 16 vCPUs (Intel Xeon).", "a search for a step's saddles with the learned potential PET-MAD (79 atoms): 3,484 s on 16 vCPUs (Intel Xeon).", "rev-vdW-DF2 search for a saddle and its ends in our DFT code, with the learned potential PET-MAD choosing the steps (79 atoms): 1,297 s on 16 vCPUs (AMD EPYC).", "rev-vdW-DF2 relaxation of a slab in our DFT code (64 atoms): 29 s on 16 vCPUs (AMD EPYC).", "rev-vdW-DF2 single point on a slab in our DFT code, with a search for lower electronic states, 3 runs (64 to 79 atoms): 18 to 983 s each on 16 vCPUs (AMD EPYC, Intel Xeon).", "r²SCAN+rVV10 single point on a slab in our DFT code, with a search for lower electronic states, 2 runs (64 to 79 atoms): 115 to 216 s each on 16 vCPUs (AMD EPYC, Intel Xeon).", "optB88-vdW single point on a slab in our DFT code, with a search for lower electronic states, 2 runs (64 to 79 atoms): 35 to 59 s each on 16 vCPUs (AMD EPYC).", "RPBE single point on a slab in our DFT code, with a search for lower electronic states, 2 runs (64 to 79 atoms): 31 to 58 s each on 16 vCPUs (AMD EPYC).", "searches for saddles and their ends with a learned potential, and not DFT (79 atoms): 42 s on one shared H100.", "rev-vdW-DF2 force constants of an adsorbate by finite differences in our DFT code, 3 runs (79 atoms): 676 to 1,563 s each on 16 vCPUs (Intel Xeon)."]}